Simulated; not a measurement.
{"formula": "Y2WO3(SeO3)3", "space_group": "P-1", "property": "refractive index and optical absorption", "method": {"name": "r²SCAN by independent particles, moved to HSE06's gap, without excitons, local fields, phonons or spin–orbit coupling", "program": "dft", "known_error": "In our tests on 54 crystals with direct gaps over 1.2 eV, it missed the refractive index measured below the gap by 3% on average, while Abbe numbers were about a quarter too high, and absorption near the edge was often only half the measured."}, "notes": ["If p, d or f levels of W form a band edge, spin–orbit coupling mixes them, which can brighten a weak or forbidden transition, though not one that parity forbids, and can shrink the spread between polarisations.", "The onsets share the error of HSE06's gap. In our tests on 35 oxides of early transition metals to which it gave over 4 eV, HSE06's gap was always wider than the measured one, mostly an edge of absorption, by 1.0 eV on average.", "Coordinates of k are in the reciprocal axes of the conventional cell.", "The remaining notes are on the crystal's structure and ground state.", "In a wide-gap oxide of Ti, V, Nb, Ta, Mo or W, the gap in r²SCAN is typically 0 to 15% below the measured edge of absorption, by our tests."], "structure": {"cell": {"a": 6.518, "b": 7.101, "c": 10.737, "alpha": 84.99, "beta": 73.38, "gamma": 86.36}, "sites": [["Y", "2i", 0.2062, 0.1824, 0.1668], ["Y", "2i", 0.2681, 0.3615, 0.4918], ["W", "2i", 0.2765, 0.1043, 0.7929], ["Se", "2i", 0.2025, 0.6603, 0.2167], ["Se", "2i", 0.2105, 0.8588, 0.5071], ["Se", "2i", 0.3416, 0.6346, 0.8574], ["O", "2i", 0.0412, 0.1918, 0.3927], ["O", "2i", 0.0571, 0.8728, 0.1965], ["O", "2i", 0.0818, 0.6007, 0.3819], ["O", "2i", 0.1006, 0.4998, 0.1485], ["O", "2i", 0.1773, 0.8286, 0.8196], ["O", "2i", 0.2144, 0.1648, 0.9552], ["O", "2i", 0.2807, 0.0372, 0.5849], ["O", "2i", 0.3079, 0.3256, 0.7001], ["O", "2i", 0.3572, 0.6624, 0.5414], ["O", "2i", 0.4275, 0.3483, 0.2703], ["O", "2i", 0.4473, 0.7258, 0.9626], ["O", "2i", 0.452, 0.9778, 0.2328]], "relaxed_in": "r²SCAN", "starting_structure": "a guess, made by putting other elements into another crystal's structure, and relaxing or resizing it with learned potentials"}, "values": {"refractive_index_at_long_wavelengths": 2.01, "electronic_permittivity": 4.04, "refractive_index_at_589_nm": 2.05, "refractive_index_at_589_nm_by_polarisation": {"at 36° from a": 1.98, "nearly perpendicular to the ab plane": 2.05, "at 38° from b": 2.13}, "birefringence_at_long_wavelengths": 0.129, "birefringence_at_589_nm": 0.147, "abbe_number": 33, "onset_of_direct_absorption_at_1_per_μm_eV": 4.82, "onset_above_band_gap_eV": 0.06, "onset_of_direct_absorption_at_10_per_μm_eV": 5.02, "direct_absorption_at_589_nm_per_μm": 0, "efficiency_of_an_ideal_solar_cell_0.5_μm_thick_by_direct_absorption_percent": 0.0}, "ground_state": {"method": "r²SCAN", "program": "dft", "energy_above_hull_meV_per_atom": 0, "magnetic_order": "none"}, "notes_on_the_results": {"notes": ["Every transition is moved up by 1.00 eV, which makes the least direct gap 4.82 eV, as in HSE06. The band gap in HSE06 is 4.76 eV, and without phonons nothing is absorbed between the two.", "The transition across r²SCAN's least direct gap, at the zone-boundary point k = (0.5, 0.5, 0.5), is forbidden or nearly so: its Kane energy 2|p|²/m is under 0.01 eV. The first transition at that point whose mean Kane energy is 1 eV or more lies 0.55 eV higher.", "Some polarisation reaches 1 per μm at 4.82 eV, and at 5.05 eV all of them do, a spread of 0.23 eV. The first polarisation lies at 46° from a and the last at 56° from a, 85° apart.", "Up to 12 eV, the mean ε₂, smoothed by 0.1 eV, has peaks of 2.0 at 5.3 eV and 5.3 at 7.9 eV."]}, "run_times": {"this_property": ["HSE06 single point with band energies (36 atoms, 12 k-points, bands at 6 k-points): 44 s on 16 vCPUs (AMD EPYC).", "r²SCAN single point with independent-particle optics (36 atoms, 36 k-points, 290 bands, k·p interpolation between the k-points): 73 s on 16 vCPUs (AMD EPYC).", "r²SCAN single point with independent-particle optics (36 atoms, 36 k-points, 1 k-point for the optics, 91 empty bands): 29 s on 16 vCPUs (AMD EPYC).", "Together these used 39 vCPU-minutes."]}}